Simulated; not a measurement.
{"formula": "C14H17NO6S", "space_group": "P-1", "property": "refractive index and optical absorption", "method": {"name": "r²SCAN+rVV10 by independent particles, moved to HSE06's gap, without excitons, local fields, phonons or spin–orbit coupling", "program": "dft", "known_error": "In our tests on three crystals of molecules or rare-gas atoms the refractive index was 6 to 9% too high, partly because their relaxed cells are denser than the measured ones."}, "notes": ["Local fields, which are strong in a molecule or a molecular ion, would lower the index most along its bonds, and can halve the birefringence, though they hardly changed a carbonate's.", "The onsets rest on HSE06's gap, which is too narrow in such crystals, and leave out excitons, which lower a real edge and so take back much of that error, or reverse it. In our two tests, that gap lay 0.3 and 0.4 eV above the measured edge of absorption.", "Coordinates of k are in the reciprocal axes of the conventional cell.", "The remaining notes are on the crystal's structure and ground state.", "In a crystal of molecules, the gap in r²SCAN+rVV10 was typically 35 to 45% narrower than by G₀W₀ in our tests."], "structure": {"cell": {"a": 7.16, "b": 7.227, "c": 15.685, "alpha": 88.56, "beta": 87.65, "gamma": 64.02}, "sites": [["C", "2i", 0.0137, 0.0687, 0.349], ["C", "2i", 0.0853, 0.8826, 0.2913], ["C", "2i", 0.1291, 0.2684, 0.4453], ["C", "2i", 0.1773, 0.4421, 0.1438], ["C", "2i", 0.2014, 0.0949, 0.3807], ["C", "2i", 0.1938, 0.2796, 0.0866], ["C", "2i", 0.2493, 0.9528, 0.954], ["C", "2i", 0.2546, 0.2787, 0.0044], ["C", "2i", 0.2759, 0.8198, 0.8879], ["C", "2i", 0.2802, 0.1304, 0.9392], ["C", "2i", 0.3328, 0.8625, 0.8061], ["C", "2i", 0.3407, 0.168, 0.8571], ["C", "2i", 0.3658, 0.8946, 0.4169], ["C", "2i", 0.3657, 0.0361, 0.7904], ["H", "2i", 0.0083, 0.4109, 0.4204], ["H", "2i", 0.0472, 0.6803, 0.7355], ["H", "2i", 0.0746, 0.9548, 0.5968], ["H", "2i", 0.0666, 0.2277, 0.5038], ["H", "2i", 0.11, 0.609, 0.2869], ["H", "2i", 0.1581, 0.1607, 0.116], ["H", "2i", 0.2063, 0.9181, 0.0174], ["H", "2i", 0.2038, 0.6925, 0.1561], ["H", "2i", 0.2596, 0.2988, 0.4617], ["H", "2i", 0.2537, 0.6822, 0.8993], ["H", "2i", 0.2694, 0.1391, 0.3247], ["H", "2i", 0.29, 0.4044, 0.9831], ["H", "2i", 0.3066, 0.8432, 0.4735], ["H", "2i", 0.3687, 0.302, 0.8449], ["H", "2i", 0.4095, 0.0681, 0.7268], ["H", "2i", 0.4231, 0.7693, 0.3708], ["H", "2i", 0.4978, 0.9198, 0.4357], ["O", "2i", 0.0733, 0.7244, 0.3287], ["O", "2i", 0.1191, 0.443, 0.2196], ["O", "2i", 0.1459, 0.8854, 0.217], ["O", "2i", 0.2262, 0.5852, 0.1114], ["O", "2i", 0.4486, 0.4907, 0.7529], ["O", "2i", 0.4458, 0.7596, 0.6486], ["N", "2i", 0.1208, 0.7433, 0.6955], ["S", "2i", 0.354, 0.6985, 0.7203]], "relaxed_in": "r²SCAN+rVV10", "starting_structure": "a measured one from the Crystallography Open Database"}, "values": {"refractive_index_at_long_wavelengths": 1.74, "electronic_permittivity": 3.04, "refractive_index_at_589_nm": 1.81, "refractive_index_at_589_nm_by_polarisation": {"at 35° from a": 1.55, "at 28° from b": 1.76, "at 27° from c": 2.08}, "birefringence_at_long_wavelengths": 0.415, "birefringence_at_589_nm": 0.533, "abbe_number": 12, "onset_of_direct_absorption_at_1_per_μm_eV": 3.6, "onset_above_band_gap_eV": 0.14, "onset_of_direct_absorption_at_10_per_μm_eV": 3.64, "direct_absorption_at_589_nm_per_μm": 0, "efficiency_of_an_ideal_solar_cell_0.5_μm_thick_by_direct_absorption_percent": 1.0}, "ground_state": {"method": "r²SCAN+rVV10", "program": "dft", "energy_above_hull_meV_per_atom": 190, "magnetic_order": "none"}, "notes_on_the_results": {"notes": ["Every transition is moved up by 0.78 eV, which makes the least direct gap 3.53 eV, as in HSE06. The band gap in HSE06 is 3.46 eV, and without phonons nothing is absorbed between the two.", "The transition across r²SCAN+rVV10's least direct gap, at the zone-boundary point k = (0.5, 0.5, 0), is forbidden or nearly so: its Kane energy 2|p|²/m is under 0.01 eV. The first transition at that point whose mean Kane energy is 1 eV or more lies 0.13 eV higher.", "Some polarisation reaches 1 per μm at 3.56 eV, and at 4.31 eV all of them do, a spread of 0.75 eV. The first polarisation lies at 28° from c and the last at 26° from a, 76° apart.", "Up to 11 eV, the mean ε₂, smoothed by 0.1 eV, has peaks of 4.4 at 3.9 eV, 0.65 at 5.4 eV, 1.7 at 6.1 eV and 1.8 at 7.9 eV."]}, "run_times": {"this_property": ["HSE06 single point with band energies (78 atoms, 12 k-points, bands at 6 k-points): 40 s on 32 vCPUs (Intel Xeon).", "r²SCAN+rVV10 single point with independent-particle optics (78 atoms, 24 k-points, 301 bands, k·p interpolation between the k-points): 89 s on 16 vCPUs (Intel Xeon).", "r²SCAN+rVV10 single point with independent-particle optics (78 atoms, 24 k-points, 1 k-point for the optics, 107 empty bands): 53 s on 16 vCPUs (Intel Xeon).", "Together these used 59 vCPU-minutes."]}}